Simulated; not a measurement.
{"material": "amorphous SiO₂/largely crystalline HfO₂ with an oxide layer of 75% V and 25% Ca", "family": "dipole layers between amorphous silica and largely crystalline hafnia", "design": {"dopant": "Ca", "codopant": "V", "share": 75}, "added_cations_1e14_per_cm2": {"Ca": 1.81, "V": 5.44}, "method": "Learned potentials made this structure. NEP89 quenched the two films, and PET-MAD relaxed them, and then, with every mass set to 25 u, melted the middle of the stack at 5000 K, held it at 3200 K for 4.5 ps, cooled it to 1400 K in 9 ps and then to 100 K, and relaxed it. r²SCAN at 500 eV (PAW, Γ point, dipole correction) then relaxed it for up to 12 steps, towards 0.12 eV/Å. Atoms tagged 0 stayed where the potentials put them, and those tagged 2 moved as one body. The undoped stacks' and crystalline oxides' values were calculated beforehand in the DFT code, with the same PAW files. A threshold shift is the vacuum step of a blank, which is the same stack with a layer of HfO₂, less this stack's.", "check_against_measurements": "This method missed its check: for six elements, differences between mean shifts were 0.32 V off, where 0.25 was allowed and predicting no change gives 0.44. That supports a large change's direction, and not its size. The other quantities are unchecked. No measured shift was compared for Ca. No measured shift was compared for V.", "limits": "There is no silicon channel, gate metal or fixed charge, and the layer was put at the interface by hand. The potentials have no explicit long-range electrostatics. PET-MAD's energies favour large dipoles more than r²SCAN's do, so it probably exaggerates differences between layers. The slab's free faces can set its gap. The melt's height is fixed by an assumed volume for each oxide, which the added thickness mostly repeats.", "note": "This is one small glass. Its step scatters from glass to glass by 0.6 to 1.2 V, depending on the layer, so only the mean of many is a prediction. A state's shares are as the DFT code divides it among the atoms, and another division would give other shares.", "zero_of_the_shifts": "The blank only adds HfO₂ to HfO₂, which should shift nothing, yet its vacuum step lies 0.26 ± 0.05 V from that of the stack with no layer, for an unknown cause. So the zero of these shifts is unsure by about that much, and those from the blank were mostly more negative than the measured ones.", "threshold_shift_of_all_cells_V": {"mean": -0.392, "standard_error": 0.072, "cells": 125, "mean_from_the_stack_with_no_layer": -0.116}, "r2SCAN": {"vacuum_step_hafnia_less_silica_eV": -0.815, "slab_gap_eV": 2.08, "highest_filled_state_shares": {"Si": 0.0, "O": 0.94, "Hf": 0.04, "V": 0.01, "Ca": 0.0}, "lowest_empty_state_shares": {"Si": 0.01, "O": 0.22, "Hf": 0.01, "V": 0.75, "Ca": 0.0}, "threshold_shift_V": -0.725, "largest_force_left_eV_per_angstrom": 0.097, "dopants": {"Ca": {"effective_coordination_number": 4.02, "oxygen_bond_angstrom": 2.339, "share_of_its_oxygens_on_Si": 0.29, "share_of_its_oxygens_on_Hf": 0.29}, "V": {"effective_coordination_number": 3.75, "oxygen_bond_angstrom": 1.712, "share_of_its_oxygens_on_Si": 0.29, "share_of_its_oxygens_on_Hf": 0.5}}, "Si_O_Si_bridges": 42, "oxygens_on_one_Si": 12, "O_O_bonds": 0}, "structure_from_the_learned_potentials": {"cell_angstrom": [10.5, 10.5, 30.0], "elements": "Si O Si O O O O Si Si Si O Si Si O O O O O Si O O O Si Si O O Si O O Si Si O Si O O O O O Si O O Si O O O O O Si Si O O O O Si Si O O O O O O Si Si O O O O Si O Si O O O Hf Hf O Hf Hf O Hf Hf O O O O O O O O O Hf Hf Hf O O O O O O O Hf Hf Hf Hf O O O O Hf O O O Hf O O Hf O O O O O Hf O O O O O Hf O O O O Hf O Hf Hf Hf Hf O O O O O Hf O V O V V V O O O V O O Ca O O V O O O Ca O O O O O", "tags": "1111100100001101100111010101011000010011100001010010110000011100101110112221112112112111112221111212111212121111121222121121221211121111121112211111111111111111111111111", "positions_angstrom": [[5.215, 7.909, 10.643], [6.054, 0.554, 12.412], [1.002, 3.421, 10.679], [2.321, 3.179, 11.608], [7.513, 0.526, 10.158], [4.228, 0.771, 6.121], [3.615, 0.023, 8.475], [10.319, 6.264, 10.28], [8.544, 1.323, 6.237], [1.654, 8.799, 6.741], [7.317, 7.693, 6.218], [6.32, 3.353, 6.273], [0.47, 8.386, 12.483], [7.162, 4.138, 9.926], [10.498, 6.438, 8.662], [6.35, 6.75, 10.839], [0.336, 4.879, 11.009], [3.289, 8.769, 6.572], [4.272, 9.977, 7.09], [7.596, 9.192, 13.539], [8.875, 3.886, 13.751], [8.231, 1.319, 13.57], [1.027, 1.058, 5.952], [5.905, 3.221, 9.311], [3.034, 5.487, 8.138], [5.446, 1.904, 10.189], [7.544, 6.204, 6.86], [0.442, 7.53, 11.084], [8.376, 9.32, 8.101], [6.039, 0.49, 10.786], [7.328, 5.791, 9.95], [3.107, 3.1, 7.247], [0.102, 6.146, 7.082], [7.594, 2.522, 5.688], [7.888, 10.376, 5.821], [0.022, 2.164, 11.079], [9.104, 5.886, 6.553], [1.35, 9.315, 8.283], [1.434, 1.526, 15.016], [9.896, 10.447, 9.824], [0.349, 9.998, 12.173], [2.081, 4.222, 7.782], [1.308, 1.248, 7.558], [0.946, 4.78, 6.775], [2.177, 1.953, 5.174], [1.581, 2.746, 16.056], [8.712, 1.345, 7.881], [7.078, 0.212, 13.635], [7.343, 9.203, 6.821], [6.665, 4.953, 6.28], [4.032, 9.61, 14.126], [1.139, 9.95, 5.694], [5.514, 9.488, 10.369], [3.861, 5.714, 9.485], [8.544, 0.18, 9.005], [5.803, 9.532, 7.213], [6.145, 2.661, 7.751], [0.892, 7.412, 6.432], [7.179, 6.339, 8.439], [9.836, 7.708, 13.457], [1.394, 3.567, 9.113], [0.365, 0.566, 10.935], [2.012, 0.276, 8.669], [4.918, 3.121, 5.436], [3.086, 5.666, 10.907], [10.025, 1.533, 5.592], [1.837, 0.606, 10.228], [9.213, 2.413, 14.3], [4.794, 4.387, 9.442], [3.613, 2.255, 5.947], [4.392, 7.258, 9.396], [4.396, 7.893, 12.041], [2.08, 9.71, 22.977], [9.086, 8.038, 24.108], [0.347, 5.602, 22.499], [9.376, 9.802, 20.158], [9.085, 2.72, 21.891], [8.924, 2.682, 17.839], [9.096, 4.612, 23.005], [7.12, 9.819, 16.769], [5.645, 7.45, 20.153], [7.337, 6.793, 24.235], [5.949, 10.274, 18.314], [7.421, 1.121, 21.733], [5.585, 1.646, 23.682], [4.71, 4.254, 12.814], [7.052, 8.938, 20.363], [6.973, 7.87, 15.914], [1.102, 10.477, 15.528], [5.6, 1.588, 20.062], [3.828, 0.311, 23.514], [7.329, 0.31, 23.526], [5.584, 8.047, 24.101], [4.29, 9.023, 20.125], [3.867, 3.685, 21.482], [9.023, 9.342, 15.956], [1.997, 10.016, 20.051], [3.839, 9.233, 24.818], [0.308, 9.767, 17.984], [9.087, 1.642, 23.698], [0.336, 0.617, 19.659], [4.247, 0.617, 15.758], [3.916, 0.512, 19.58], [3.847, 5.605, 22.498], [9.041, 4.744, 17.791], [2.086, 1.646, 23.68], [7.353, 6.335, 20.55], [2.076, 7.139, 22.301], [0.451, 6.402, 18.328], [3.754, 1.086, 21.677], [0.313, 2.003, 18.171], [8.239, 0.613, 17.873], [2.115, 2.71, 21.87], [5.597, 4.619, 22.995], [2.3, 2.057, 19.812], [0.326, 0.308, 23.525], [5.577, 7.138, 22.295], [3.837, 6.791, 24.238], [8.935, 2.008, 19.895], [0.332, 9.228, 24.826], [0.596, 7.567, 16.474], [7.362, 0.421, 19.759], [7.326, 9.231, 24.826], [6.024, 7.065, 18.121], [2.096, 4.616, 22.996], [0.337, 6.787, 24.244], [7.328, 3.676, 21.498], [7.352, 5.603, 22.497], [0.352, 3.734, 21.439], [5.228, 2.477, 15.787], [1.383, 4.722, 18.22], [5.586, 9.711, 22.966], [7.795, 6.203, 17.189], [6.341, 0.272, 15.139], [2.161, 2.972, 17.94], [8.858, 7.864, 20.377], [5.592, 2.672, 21.884], [2.083, 8.042, 24.106], [3.881, 6.448, 20.58], [6.197, 5.088, 16.254], [0.36, 1.201, 21.674], [9.09, 7.135, 22.3], [9.08, 9.706, 22.98], [2.499, 8.082, 20.462], [8.923, 2.371, 15.885], [0.184, 9.241, 16.446], [0.128, 6.588, 20.415], [8.125, 7.642, 14.343], [3.161, 4.567, 12.322], [5.549, 3.6, 17.04], [1.872, 8.092, 13.276], [4.136, 3.787, 17.919], [8.746, 6.171, 10.579], [4.885, 7.388, 16.553], [3.608, 6.652, 17.087], [1.939, 7.555, 18.751], [6.632, 4.476, 13.99], [0.26, 1.974, 13.979], [4.426, 7.101, 14.697], [3.642, 8.131, 13.582], [6.819, 3.076, 18.005], [8.965, 7.372, 18.392], [4.629, 9.084, 16.548], [0.011, 5.454, 14.122], [2.219, 5.172, 13.533], [8.855, 6.362, 15.471], [2.952, 1.345, 14.483], [3.458, 1.034, 17.58], [7.259, 6.61, 13.467]]}, "structure_after_r2SCAN": {"cell_angstrom": [10.5, 10.5, 30.0], "elements": "Si O Si O O O O Si Si Si O Si Si O O O O O Si O O O Si Si O O Si O O Si Si O Si O O O O O Si O O Si O O O O O Si Si O O O O Si Si O O O O O O Si Si O O O O Si O Si O O O Hf Hf O Hf Hf O Hf Hf O O O O O O O O O Hf Hf Hf O O O O O O O Hf Hf Hf Hf O O O O Hf O O O Hf O O Hf O O O O O Hf O O O O O Hf O O O O Hf O Hf Hf Hf Hf O O O O O Hf O V O V V V O O O V O O Ca O O V O O O Ca O O O O O", "tags": "1111100100001101100111010101011000010011100001010010110000011100101110112221112112112111112221111212111212121111121222121121221211121111121112211111111111111111111111111", "positions_angstrom": [[5.203, 7.981, 10.567], [5.965, 0.689, 12.315], [0.995, 3.501, 10.672], [2.298, 3.29, 11.625], [7.527, 0.589, 10.148], [4.228, 0.771, 6.121], [3.615, 0.023, 8.475], [10.296, 6.334, 10.278], [8.544, 1.323, 6.237], [1.654, 8.799, 6.741], [7.317, 7.693, 6.218], [6.32, 3.353, 6.273], [0.416, 8.516, 12.427], [7.167, 4.165, 9.933], [10.498, 6.438, 8.662], [6.299, 6.783, 10.815], [0.346, 4.962, 10.964], [3.289, 8.769, 6.572], [4.272, 9.977, 7.09], [7.687, 9.607, 13.503], [8.86, 4.345, 13.603], [8.033, 1.811, 13.417], [1.027, 1.058, 5.952], [5.909, 3.271, 9.29], [3.034, 5.487, 8.138], [5.416, 1.95, 10.115], [7.544, 6.204, 6.86], [0.397, 7.636, 11.046], [8.376, 9.32, 8.101], [6.023, 0.551, 10.706], [7.315, 5.822, 9.958], [3.107, 3.1, 7.247], [0.102, 6.146, 7.082], [7.594, 2.522, 5.688], [7.888, 10.376, 5.821], [0.002, 2.242, 11.014], [9.104, 5.886, 6.553], [1.35, 9.315, 8.283], [1.318, 1.965, 14.855], [9.909, 10.475, 9.8], [0.308, 10.13, 12.161], [2.081, 4.222, 7.782], [1.308, 1.248, 7.558], [0.946, 4.78, 6.775], [2.177, 1.953, 5.174], [1.416, 3.25, 15.83], [8.712, 1.345, 7.881], [7.018, 0.57, 13.542], [7.343, 9.203, 6.821], [6.665, 4.953, 6.28], [3.87, 9.973, 13.94], [1.139, 9.95, 5.694], [5.574, 9.536, 10.263], [3.872, 5.769, 9.46], [8.544, 0.18, 9.005], [5.803, 9.532, 7.213], [6.145, 2.661, 7.751], [0.892, 7.412, 6.432], [7.179, 6.339, 8.439], [9.768, 7.908, 13.404], [1.407, 3.574, 9.109], [0.353, 0.654, 10.898], [2.012, 0.276, 8.669], [4.918, 3.121, 5.436], [3.095, 5.757, 10.878], [10.025, 1.533, 5.592], [1.835, 0.645, 10.216], [9.098, 2.846, 14.126], [4.82, 4.454, 9.421], [3.613, 2.255, 5.947], [4.396, 7.313, 9.318], [4.325, 8.095, 11.92], [1.939, 10.257, 22.798], [8.945, 8.586, 23.928], [0.206, 6.149, 22.32], [9.27, 10.325, 20.033], [8.944, 3.268, 21.715], [8.783, 3.154, 17.67], [8.954, 5.16, 22.825], [6.98, 10.239, 16.67], [5.49, 8.009, 20.006], [7.196, 7.341, 24.056], [5.754, 10.83, 18.129], [7.269, 1.679, 21.555], [5.443, 2.194, 23.502], [4.669, 4.432, 12.831], [6.92, 9.495, 20.143], [6.874, 8.296, 15.795], [1.005, 10.936, 15.424], [5.433, 2.13, 19.897], [3.686, 0.858, 23.335], [7.187, 0.858, 23.346], [5.442, 8.594, 23.921], [4.135, 9.564, 19.963], [3.723, 4.232, 21.309], [8.915, 9.821, 15.855], [1.85, 10.542, 19.886], [3.698, 9.78, 24.638], [0.17, 10.23, 17.856], [8.946, 2.19, 23.518], [0.196, 1.139, 19.495], [4.12, 1.024, 15.618], [3.76, 1.038, 19.409], [3.706, 6.152, 22.318], [8.888, 5.195, 17.702], [1.944, 2.194, 23.5], [7.21, 6.893, 20.375], [1.934, 7.687, 22.121], [0.346, 6.943, 18.168], [3.596, 1.632, 21.501], [0.174, 2.5, 17.975], [8.097, 1.074, 17.724], [1.972, 3.255, 21.692], [5.456, 5.166, 22.815], [2.15, 2.6, 19.619], [0.185, 0.856, 23.345], [5.436, 7.686, 22.116], [3.695, 7.339, 24.059], [8.79, 2.525, 19.715], [0.191, 9.776, 24.646], [0.464, 8.017, 16.301], [7.179, 0.983, 19.589], [7.185, 9.779, 24.646], [5.886, 7.571, 17.988], [1.955, 5.164, 22.816], [0.196, 7.335, 24.065], [7.188, 4.228, 21.316], [7.21, 6.15, 22.318], [0.206, 4.295, 21.244], [5.126, 2.883, 15.666], [1.223, 5.241, 17.92], [5.444, 10.259, 22.786], [7.652, 6.646, 17.116], [6.234, 0.641, 15.008], [2.002, 3.476, 17.732], [8.724, 8.413, 20.208], [5.451, 3.226, 21.715], [1.942, 8.589, 23.926], [3.74, 6.989, 20.403], [6.061, 5.531, 16.14], [0.221, 1.76, 21.497], [8.948, 7.683, 22.12], [8.939, 10.253, 22.8], [2.332, 8.602, 20.274], [8.789, 2.856, 15.712], [0.063, 9.707, 16.314], [0.05, 7.184, 20.246], [8.056, 7.994, 14.262], [3.116, 4.704, 12.33], [5.407, 4.038, 16.896], [1.819, 8.237, 13.221], [3.984, 4.246, 17.752], [8.721, 6.242, 10.579], [4.78, 7.805, 16.423], [3.488, 7.06, 16.905], [1.869, 8.056, 18.537], [6.613, 4.859, 13.899], [0.115, 2.312, 13.817], [4.392, 7.484, 14.573], [3.577, 8.45, 13.444], [6.676, 3.523, 17.867], [8.84, 7.873, 18.235], [4.505, 9.504, 16.394], [0.055, 5.78, 14.36], [2.168, 5.369, 13.5], [8.718, 6.724, 15.42], [2.845, 1.781, 14.347], [3.276, 1.508, 17.39], [7.123, 7.031, 13.382]]}, "run_times": ["melt and quench of 2 cells with the learned potential PET-MAD, 64 runs (169 atoms): 3,159 to 12,857 s each on 4 vCPUs (AMD EPYC, Intel Xeon).", "r²SCAN relaxation, 128 runs (169 atoms): 112 to 1,063 s each on 16 vCPUs (AMD EPYC, Intel Xeon).", "HSE06 single point, 4 runs (169 atoms): 953 to 1,256 s each on 16 vCPUs (AMD EPYC, Intel Xeon)."]}